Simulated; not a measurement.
{"formula": "La3BiO7", "space_group": "Cmcm", "property": "Seebeck coefficient against doping and temperature", "of": {"carriers": "holes"}, "method": {"name": "Boltzmann equation at a constant relaxation time, on HSE06's bands with spin–orbit coupling, as our own script fitted them to its levels and r²SCAN's", "program": "The DFT code and BoltzTraP2 26.3.1"}, "notes": ["BoltzTraP2 interpolated the bands from 107 k-points that symmetry leaves distinct, and misses further points near the edges by about 1 meV.", "Each mass is that of one parabolic band with as many holes and the same conductivity or Seebeck coefficient.", "The values without an axis are for grains of all orientations side by side.", "While one sign of carrier conducts, the coefficient depends on how the relaxation time changes with energy, and not on its length. The second set of values has scattering in proportion to the density of states, which in doped crystals missed measurements by more, nearly always falling short, and sometimes had the wrong sign.", "Doping only moves the Fermi level in the static crystal's bands, which is crude at 10²¹ per cm³. Phonon drag and polarons are left out, and whether the crystal can be so doped or so heated isn't calculated.", "The remaining notes are on the crystal's structure and ground state.", "The gap in r²SCAN is typically 20 to 30% too narrow, by our tests."], "caution": "Some of these results are doubtful; see the notes after them.", "values": {"net_doping_per_cm3": [1e+18, 1e+19, 1e+20, 1e+21], "seebeck_coefficient_microvolt_per_K": {"300 K": [634, 436, 244, 92], "600 K": [727, 529, 333, 149], "900 K": [774, 576, 378, 185]}, "seebeck_coefficient_with_scattering_by_density_of_states_microvolt_per_K": {"300 K": [572, 375, 185, 35], "600 K": [662, 464, 267, 87], "900 K": [715, 517, 319, 129]}, "seebeck_coefficient_by_axis_microvolt_per_K": {"a": {"300 K": [625, 427, 234, 77], "600 K": [710, 512, 315, 130], "900 K": [754, 556, 358, 164]}, "b": {"300 K": [666, 468, 276, 120], "600 K": [758, 560, 363, 171], "900 K": [793, 595, 397, 199]}, "c": {"300 K": [617, 419, 225, 80], "600 K": [730, 532, 338, 172], "900 K": [809, 611, 414, 233]}}, "conductivity_over_relaxation_time_1e18_per_ohm_m_s": {"300 K": [0.011, 0.11, 1.1, 9.1], "600 K": [0.0087, 0.086, 0.85, 7.3], "900 K": [0.0065, 0.064, 0.64, 5.6]}, "conductivity_over_relaxation_time_by_axis_1e18_per_ohm_m_s": {"a": {"300 K": [0.022, 0.22, 2.2, 16], "600 K": [0.015, 0.15, 1.5, 12], "900 K": [0.01, 0.1, 1.0, 8.6]}, "b": {"300 K": [0.0084, 0.084, 0.85, 9.3], "600 K": [0.0084, 0.084, 0.84, 8.1], "900 K": [0.007, 0.07, 0.7, 6.5]}, "c": {"300 K": [0.0034, 0.034, 0.32, 2.1], "600 K": [0.0023, 0.023, 0.23, 1.9], "900 K": [0.0019, 0.019, 0.19, 1.7]}}, "fermi_level_below_the_valence_band_top_eV": {"300 K": [-0.13, -0.07, 0.0, 0.1], "600 K": [-0.32, -0.2, -0.08, 0.07], "900 K": [-0.54, -0.36, -0.18, 0.02]}, "conductivity_mass_in_electron_masses": {"300 K": [2.5, 2.5, 2.5, 3.1], "600 K": [3.3, 3.3, 3.3, 3.9], "900 K": [4.4, 4.4, 4.4, 5.0]}, "seebeck_mass_in_electron_masses": {"300 K": [3.0, 3.0, 3.0, 3.3], "600 K": [3.1, 3.1, 3.1, 3.0], "900 K": [2.9, 2.9, 2.9, 2.8]}, "highest_power_factor_over_relaxation_time_1e10_W_per_m_K2_s": {"300 K": 8.4, "600 K": 16, "900 K": 19}, "doping_at_that_power_factor_per_cm3": {"300 K": 4e+20, "600 K": 7e+20, "900 K": 1e+21}, "seebeck_coefficient_at_that_power_factor_microvolt_per_K": {"300 K": 138, "600 K": 172, "900 K": 185}, "gap_of_these_bands_eV": 2.76}, "structure": {"cell": {"a": 7.856, "b": 11.203, "c": 7.996}, "sites": [["La", "4a", 0, 0, 0], ["La", "8g", 0.2358, 0.2642, 0.25], ["Bi", "4b", 0, 0.5, 0], ["O", "4c", 0, 0.1349, 0.25], ["O", "4c", 0, 0.4314, 0.25], ["O", "4c", 0, 0.8718, 0.25], ["O", "16h", 0.198, 0.3763, 0.5275]], "relaxed_in": "r²SCAN", "starting_structure": "a calculated one from the Alexandria database"}, "ground_state": {"method": "r²SCAN", "program": "dft", "energy_above_hull_meV_per_atom": 0, "magnetic_order": "none"}, "notes_on_the_results": {"notes": ["The bands are r²SCAN's, corrected by a fit to HSE06's own levels at 38 k-points. Near the edges the fit misses a point that is left out of it by about 7 meV, on average.", "The bands have a gap of 2.76 eV, against a gap of 1.86 eV in r²SCAN with spin–orbit coupling. HSE06 places f bands only roughly, so these results would be unreliable if the narrow f bands of La lay near a band edge, which this calculation doesn't tell.", "Within 0.3 eV of their top, the valence bands have maxima at the zone-boundary point k = (0, 1, 0) (one valley) and at the zone-boundary point k = (0, 1, 0.5) (one valley, 0.07 eV lower). Here k is in the reciprocal axes of the conventional cell. Valleys with a barrier of under 15 meV between them count as one.", "The highest power factor is sought among the dopings of 10¹⁷ to 10²¹ per cm³ that give the coefficient the carriers' own sign, and leave the Fermi level within 0.5 eV of the gap. At 900 K it is still rising at one of those limits."], "on_the_method": {"known_error": "In our only tests with gaps over 1 eV in r²SCAN, on three oxides and TiCoSb, whose gaps reach 2.2 eV, it fell short of all 14 measured coefficients, typically by a third."}}, "run_times": {"this_property": ["r²SCAN+SOC single point with band energies, 5 runs (22 atoms, 36 k-points): from 20 s (bands at 5 k-points) to 86 s (bands at 55 k-points) on 16 vCPUs (AMD EPYC), summing to 3.9 min.", "Gaussian-process model of a hybrid's correction to the bands, 3 runs: 1 to 2 s each on 4 vCPUs (Intel Xeon), summing to 5 s.", "HSE06+SOC single point with band energies, 5 runs (22 atoms, 3×3×3 k-mesh, bands at 6 k-points, light settings): 2.2 to 2.7 min each on 32 vCPUs (AMD EPYC), summing to 12 min.", "BoltzTraP2, band interpolation and Boltzmann transport (22 atoms, 17 bands, 107 irreducible k-points): 4 s on 4 vCPUs (Intel Xeon).", "BoltzTraP2, band interpolation and search for valleys (22 atoms, 17 bands, 107 irreducible k-points): 2 s on 4 vCPUs (Intel Xeon).", "Together these used 7.6 vCPU-hours."]}}